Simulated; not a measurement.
{"material": "amorphous SiO₂/largely crystalline HfO₂ with an oxide layer of 75% Pb and 25% V", "family": "dipole layers between amorphous silica and largely crystalline hafnia", "design": {"dopant": "Pb", "codopant": "V", "share": 25}, "added_cations_1e14_per_cm2": {"Pb": 5.44, "V": 1.81}, "method": "Learned potentials made this structure. NEP89 quenched the two films, and PET-MAD relaxed them, and then, with every mass set to 25 u, melted the middle of the stack at 5000 K, held it at 3200 K for 4.5 ps, cooled it to 1400 K in 9 ps and then to 100 K, and relaxed it. r²SCAN at 500 eV (PAW, Γ point, dipole correction) then relaxed it for up to 12 steps, towards 0.12 eV/Å. Atoms tagged 0 stayed where the potentials put them, and those tagged 2 moved as one body. The undoped stacks' and crystalline oxides' values were calculated beforehand in the DFT code, with the same PAW files. A threshold shift is the vacuum step of a blank, which is the same stack with a layer of HfO₂, less this stack's.", "check_against_measurements": "This method missed its check: for six elements, differences between mean shifts were 0.32 V off, where 0.25 was allowed and predicting no change gives 0.44. That supports a large change's direction, and not its size. The other quantities are unchecked. No measured shift was compared for Pb. No measured shift was compared for V.", "limits": "There is no silicon channel, gate metal or fixed charge, and the layer was put at the interface by hand. The potentials have no explicit long-range electrostatics. PET-MAD's energies favour large dipoles more than r²SCAN's do, so it probably exaggerates differences between layers. The slab's free faces can set its gap. The melt's height is fixed by an assumed volume for each oxide, which the added thickness mostly repeats.", "note": "This is one small glass. Its step scatters from glass to glass by 0.6 to 1.2 V, depending on the layer, so only the mean of many is a prediction. A state's shares are as the DFT code divides it among the atoms, and another division would give other shares.", "zero_of_the_shifts": "The blank only adds HfO₂ to HfO₂, which should shift nothing, yet its vacuum step lies 0.26 ± 0.05 V from that of the stack with no layer, for an unknown cause. So the zero of these shifts is unsure by about that much, and those from the blank were mostly more negative than the measured ones.", "threshold_shift_of_all_cells_V": {"mean": -0.784, "standard_error": 0.07, "cells": 127, "mean_from_the_stack_with_no_layer": -0.523}, "r2SCAN": {"vacuum_step_hafnia_less_silica_eV": -1.231, "slab_gap_eV": 3.073, "highest_filled_state_shares": {"O": 0.7, "Si": 0.01, "Hf": 0.02, "Pb": 0.26, "V": 0.01}, "lowest_empty_state_shares": {"O": 0.28, "Si": 0.0, "Hf": 0.02, "Pb": 0.08, "V": 0.61}, "threshold_shift_V": -0.396, "largest_force_left_eV_per_angstrom": 0.856, "dopants": {"Pb": {"effective_coordination_number": 3.45, "oxygen_bond_angstrom": 2.367, "share_of_its_oxygens_on_Si": 0.33, "share_of_its_oxygens_on_Hf": 0.61}, "V": {"effective_coordination_number": 3.89, "oxygen_bond_angstrom": 1.71, "share_of_its_oxygens_on_Si": 0.12, "share_of_its_oxygens_on_Hf": 0.62}}, "Si_O_Si_bridges": 44, "oxygens_on_one_Si": 8, "O_O_bonds": 0}, "structure_from_the_learned_potentials": {"cell_angstrom": [10.5, 10.5, 30.0], "elements": "O O O Si O Si Si Si O O O O O O Si O Si Si O O O O O O Si O Si O O Si Si Si O Si O O O Si Si O O O O O O O O Si O O O Si O Si O O O O O O Si O Si O Si O Si O Si O Si O O O O O O O Hf O O O O O O Hf Hf Hf O Hf O Hf O O Hf O O O O O O O O O O Hf O O Hf O O O O Hf O Hf Hf O O O O Hf O Hf O O Hf O O O Hf Hf O O Hf Hf Hf Hf O Hf Hf O O Hf O Pb O Pb O O V Pb O Pb O O O Pb O O O V Pb", "tags": "1010001111111110011110001100010101011111001110111010111000000010011100001121121121221222111112221212112112221122111122222121122111112122222122211111111111111111111", "positions_angstrom": [[3.622, 1.889, 13.204], [4.009, 0.845, 5.926], [1.339, 3.006, 12.388], [4.506, 9.771, 6.041], [3.148, 3.468, 6.394], [2.521, 4.906, 6.99], [2.958, 5.014, 9.914], [8.869, 2.995, 9.4], [4.631, 8.235, 17.036], [9.748, 5.002, 14.161], [7.759, 7.049, 11.009], [2.229, 8.328, 12.444], [1.417, 4.51, 10.125], [9.826, 8.413, 12.551], [4.835, 1.548, 12.198], [4.399, 2.02, 8.286], [7.486, 9.611, 6.233], [3.659, 2.269, 9.739], [0.436, 5.817, 18.95], [2.06, 2.036, 10.008], [7.525, 9.395, 12.133], [7.993, 0.663, 6.092], [10.472, 0.589, 6.476], [8.596, 8.468, 5.818], [5.994, 9.45, 11.574], [5.424, 7.91, 11.616], [9.773, 7.464, 6.374], [3.448, 8.718, 5.33], [9.188, 4.302, 8.504], [1.072, 3.068, 10.783], [3.411, 1.947, 6.989], [8.628, 8.359, 11.511], [0.634, 7.739, 5.485], [8.32, 4.24, 14.156], [2.069, 1.305, 7.647], [5.438, 0.096, 12.562], [1.0, 6.025, 12.424], [1.978, 1.842, 13.364], [0.61, 5.847, 14.014], [7.473, 3.203, 10.187], [2.666, 6.396, 6.282], [0.243, 10.16, 8.872], [9.077, 8.936, 10.088], [3.91, 3.763, 10.343], [1.795, 5.06, 14.857], [9.349, 5.873, 6.302], [5.956, 9.816, 9.99], [1.784, 7.135, 11.486], [0.935, 7.734, 10.2], [8.902, 1.745, 8.37], [4.366, 1.24, 10.707], [9.834, 4.478, 7.015], [3.07, 6.36, 10.779], [6.759, 3.948, 11.452], [7.853, 4.323, 12.573], [1.863, 9.152, 7.17], [10.144, 7.732, 7.951], [6.03, 9.548, 5.46], [9.42, 3.087, 6.21], [0.948, 4.583, 7.164], [9.185, 1.55, 6.77], [3.348, 5.159, 8.348], [6.178, 6.876, 10.554], [7.209, 9.273, 7.796], [2.166, 7.961, 6.056], [5.838, 2.82, 12.208], [10.421, 8.612, 9.287], [5.977, 5.287, 10.87], [1.078, 0.036, 7.532], [4.611, 9.432, 7.639], [5.838, 8.989, 8.594], [5.655, 7.423, 8.982], [0.357, 2.651, 19.017], [3.587, 4.55, 17.24], [1.548, 4.355, 24.618], [8.157, 4.348, 20.879], [0.797, 7.844, 20.975], [3.987, 0.846, 24.667], [9.632, 1.024, 19.195], [1.842, 2.155, 14.959], [1.584, 2.608, 22.661], [8.125, 7.979, 20.138], [1.547, 0.855, 24.614], [6.8, 7.85, 24.618], [8.109, 0.74, 20.461], [5.425, 4.349, 23.144], [0.177, 4.352, 23.142], [8.093, 6.098, 24.242], [0.38, 4.313, 21.042], [6.938, 2.633, 20.489], [5.641, 7.833, 20.939], [1.634, 6.008, 20.533], [2.867, 0.859, 20.782], [3.99, 4.348, 24.668], [5.425, 0.847, 23.145], [9.238, 0.851, 24.67], [2.337, 9.49, 15.372], [1.586, 9.6, 22.66], [0.279, 9.836, 18.989], [9.241, 4.35, 24.668], [3.27, 6.439, 19.516], [3.831, 0.525, 17.256], [9.556, 2.603, 22.852], [5.034, 10.002, 15.097], [8.328, 5.758, 18.768], [8.091, 9.598, 24.243], [9.561, 9.603, 22.854], [4.308, 2.598, 22.854], [6.972, 9.547, 20.581], [8.938, 0.631, 17.372], [6.835, 6.101, 22.659], [9.559, 6.1, 22.849], [5.619, 0.91, 21.012], [4.276, 4.373, 19.26], [5.594, 2.584, 18.97], [0.901, 8.995, 13.805], [8.09, 2.6, 24.245], [4.31, 9.597, 22.852], [6.836, 9.594, 22.661], [6.8, 4.352, 24.615], [1.549, 7.849, 24.611], [4.302, 0.825, 19.349], [1.586, 6.097, 22.656], [9.564, 4.323, 19.431], [5.68, 6.043, 18.9], [4.31, 6.098, 22.852], [0.174, 0.854, 23.144], [0.363, 0.918, 21.022], [3.212, 9.294, 19.448], [5.637, 4.341, 20.916], [1.56, 9.705, 20.524], [1.786, 2.587, 20.517], [9.241, 7.848, 24.664], [10.034, 10.238, 14.793], [0.177, 7.849, 23.14], [5.428, 7.847, 23.145], [2.841, 6.097, 24.24], [2.84, 2.6, 24.243], [3.99, 7.847, 24.668], [7.071, 6.101, 20.376], [2.841, 9.596, 24.242], [6.833, 2.598, 22.662], [6.797, 0.849, 24.615], [4.61, 7.871, 19.031], [1.241, 0.486, 12.939], [3.887, 2.553, 15.915], [8.547, 2.682, 14.654], [9.224, 0.97, 13.146], [7.212, 4.924, 15.109], [3.152, 2.55, 18.972], [2.945, 5.744, 16.04], [6.323, 6.938, 15.216], [0.473, 7.284, 14.72], [0.745, 0.588, 16.423], [2.885, 4.309, 20.73], [10.013, 2.733, 10.528], [4.299, 6.211, 15.096], [7.441, 2.029, 16.686], [2.274, 6.939, 16.855], [5.777, 9.722, 19.016], [8.296, 2.772, 18.858], [3.921, 9.602, 16.173], [9.649, 7.598, 18.245]]}, "structure_after_r2SCAN": {"cell_angstrom": [10.5, 10.5, 30.0], "elements": "O O O Si O Si Si Si O O O O O O Si O Si Si O O O O O O Si O Si O O Si Si Si O Si O O O Si Si O O O O O O O O Si O O O Si O Si O O O O O O Si O Si O Si O Si O Si O Si O O O O O O O Hf O O O O O O Hf Hf Hf O Hf O Hf O O Hf O O O O O O O O O O Hf O O Hf O O O O Hf O Hf Hf O O O O Hf O Hf O O Hf O O O Hf Hf O O Hf Hf Hf Hf O Hf Hf O O Hf O Pb O Pb O O V Pb O Pb O O O Pb O O O V Pb", "tags": "1010001111111110011110001100010101011111001110111010111000000010011100001121121121221222111112221212112112221122111122222121122111112122222122211111111111111111111", "positions_angstrom": [[3.519, 1.898, 13.138], [4.009, 0.845, 5.926], [1.329, 3.12, 12.319], [4.506, 9.771, 6.041], [3.148, 3.468, 6.394], [2.521, 4.906, 6.99], [2.959, 5.043, 9.909], [8.853, 3.0, 9.4], [4.529, 8.762, 16.811], [9.805, 5.076, 14.147], [7.733, 7.038, 10.987], [2.235, 8.417, 12.374], [1.407, 4.566, 10.071], [9.823, 8.419, 12.47], [4.794, 1.543, 12.213], [4.399, 2.02, 8.286], [7.486, 9.611, 6.233], [3.667, 2.293, 9.739], [-0.312, 6.047, 18.845], [2.06, 2.081, 9.974], [7.494, 9.383, 12.102], [7.993, 0.663, 6.092], [10.472, 0.589, 6.476], [8.596, 8.468, 5.818], [5.954, 9.441, 11.566], [5.39, 7.907, 11.596], [9.773, 7.464, 6.374], [3.448, 8.718, 5.33], [9.188, 4.302, 8.504], [1.066, 3.126, 10.723], [3.411, 1.947, 6.989], [8.596, 8.349, 11.468], [0.634, 7.739, 5.485], [8.41, 4.252, 14.161], [2.069, 1.305, 7.647], [5.39, 0.079, 12.57], [1.041, 6.096, 12.4], [1.87, 1.9, 13.258], [0.644, 5.965, 13.981], [7.492, 3.219, 10.254], [2.666, 6.396, 6.282], [0.243, 10.16, 8.872], [9.021, 8.936, 10.037], [3.898, 3.788, 10.357], [1.885, 5.271, 14.822], [9.349, 5.873, 6.302], [5.93, 9.826, 9.986], [1.802, 7.2, 11.442], [0.921, 7.76, 10.176], [8.902, 1.745, 8.37], [4.362, 1.258, 10.706], [9.834, 4.478, 7.015], [3.078, 6.411, 10.739], [6.738, 3.971, 11.501], [7.766, 4.436, 12.658], [1.863, 9.152, 7.17], [10.144, 7.732, 7.951], [6.03, 9.548, 5.46], [9.42, 3.087, 6.21], [0.948, 4.583, 7.164], [9.185, 1.55, 6.77], [3.348, 5.159, 8.348], [6.151, 6.872, 10.551], [7.209, 9.273, 7.796], [2.166, 7.961, 6.056], [5.822, 2.812, 12.244], [10.393, 8.623, 9.278], [5.951, 5.283, 10.875], [1.078, 0.036, 7.532], [4.611, 9.432, 7.639], [5.838, 8.989, 8.594], [5.655, 7.423, 8.982], [-0.381, 2.894, 18.899], [2.966, 4.654, 17.276], [0.744, 4.568, 24.508], [7.379, 4.606, 20.714], [-0.017, 8.051, 20.839], [3.183, 1.059, 24.558], [8.895, 1.266, 19.045], [1.629, 2.224, 14.828], [0.779, 2.822, 22.551], [7.36, 8.163, 20.033], [0.743, 1.068, 24.504], [5.996, 8.063, 24.508], [7.318, 0.891, 20.247], [4.621, 4.562, 23.034], [-0.627, 4.565, 23.032], [7.289, 6.311, 24.132], [-0.43, 4.535, 20.926], [6.213, 2.816, 20.368], [4.85, 8.0, 20.779], [0.873, 6.206, 20.453], [2.087, 1.036, 20.684], [3.186, 4.561, 24.558], [4.62, 1.06, 23.035], [8.434, 1.064, 24.56], [2.325, 9.743, 15.115], [0.781, 9.813, 22.55], [-0.44, 10.067, 18.863], [8.437, 4.563, 24.558], [2.58, 6.598, 19.562], [3.236, 0.812, 17.188], [8.752, 2.816, 22.742], [4.884, 10.967, 15.183], [7.52, 5.954, 18.52], [7.287, 9.811, 24.134], [8.757, 9.816, 22.744], [3.504, 2.811, 22.745], [6.152, 9.725, 20.478], [8.53, 0.927, 17.121], [6.031, 6.314, 22.549], [8.755, 6.314, 22.739], [4.861, 1.113, 20.926], [3.497, 4.576, 19.29], [4.836, 2.797, 18.929], [0.874, 9.112, 13.699], [7.286, 2.813, 24.135], [3.506, 9.81, 22.742], [6.032, 9.808, 22.551], [5.996, 4.565, 24.505], [0.745, 8.062, 24.502], [3.554, 1.052, 19.276], [0.782, 6.31, 22.546], [8.796, 4.545, 19.276], [4.945, 6.265, 18.684], [3.506, 6.311, 22.742], [-0.63, 1.067, 23.035], [-0.434, 1.131, 20.896], [2.398, 9.449, 19.27], [4.879, 4.597, 20.829], [0.807, 9.906, 20.412], [0.993, 2.787, 20.433], [8.437, 8.061, 24.554], [9.898, 10.279, 14.617], [-0.627, 8.062, 23.03], [4.624, 8.06, 23.035], [2.037, 6.31, 24.13], [2.036, 2.813, 24.133], [3.186, 8.06, 24.558], [6.257, 6.337, 20.236], [2.037, 9.81, 24.132], [6.029, 2.812, 22.552], [5.993, 1.062, 24.505], [3.778, 8.066, 18.695], [1.107, 0.579, 12.758], [3.586, 2.767, 15.786], [8.647, 2.654, 14.479], [9.129, 0.958, 12.894], [7.404, 4.716, 15.364], [2.394, 2.783, 18.958], [2.876, 5.969, 16.146], [6.482, 6.542, 16.297], [0.514, 7.408, 14.681], [0.306, 0.802, 16.309], [2.08, 4.498, 20.732], [10.018, 2.748, 10.5], [4.442, 6.064, 15.535], [7.07, 2.244, 16.2], [2.46, 7.267, 17.085], [4.941, 9.928, 18.964], [7.569, 2.951, 18.763], [3.771, 10.077, 16.024], [8.991, 7.935, 18.309]]}, "run_times": ["melt and quench of 2 cells with the learned potential PET-MAD, 64 runs (163 atoms): 3,244 to 5,828 s each on 4 vCPUs (AMD EPYC, Intel Xeon).", "r²SCAN relaxation, 127 runs (163 atoms): 108 to 819 s each on 16 vCPUs (AMD EPYC, Intel Xeon).", "HSE06 single point, 4 runs (163 atoms): 756 to 891 s each on 16 vCPUs (AMD EPYC)."]}